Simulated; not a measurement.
{"formula": "MgNiFeO(PO4)2", "space_group": "Pnma", "property": "electric field gradients and quadrupole couplings", "method": {"name": "r²SCAN+U (U = 2.4 eV on Ni and 2.5 eV on Fe)", "program": "our DFT code", "known_error": "In our tests on 74 crystals, none a known magnet or with a U, 83 quadrupole couplings lay typically 10% from the measured ones, but small ones can be far off, and in four salts with nearly degenerate d orbitals Fe's Mössbauer splittings were mostly 1.6 to 3 times too large."}, "notes": ["The gradients are for atoms at rest. Vzz is the tensor's principal value of largest size. A coupling is the size of eQVzz/h, for the isotope's tabulated quadrupole moment Q (Stone, IAEA, INDC(NDS)-0833, 2021). A site's number counts its element's sites in the structure's order.", "The gradient at Ni is less sure than the known error says. In our repeats of gradients over 0.3 × 10²¹ V/m² that passed our other checks, our DFT code's and VASP's sizes differed by over a quarter at 17 of 48 sites of Ni and 12 of 44 of Ir, against 4% of all others.", "The gradients are those of the magnetic state, whose order, uneven filling of the orbitals or slight distortion can give a site a gradient or an asymmetry that the structure's symmetry forbids. Where it makes a site's atoms differ, the largest is given. An NQR line leaves out the hyperfine field of that order, which would split it.", "The remaining notes are on the crystal's structure and ground state.", "In our tests on oxides, the gap in r²SCAN with a U missed measured ones by 0.5 eV on average, and was about as often too wide as too narrow.", "r²SCAN+U can choose the wrong magnetic order, or give one to a crystal that really has none."], "caution": "Some of these results are doubtful; see the notes after them.", "values": {"sites": {"Mg": {"Vzz_1e21_V_per_m2": 0.75, "asymmetry": 0.76, "Vzz_axis": "at 42° to its shortest bond (to O)", "isotope": "25Mg", "quadrupole_coupling_size_MHz": 3.63, "highest_NQR_line_MHz": 0.999}, "Ni": {"Vzz_1e21_V_per_m2": 4.38, "asymmetry": 0.54, "isotope": "61Ni", "quadrupole_coupling_size_MHz": 17.2, "highest_NQR_line_MHz": 8.99}, "Fe": {"Vzz_1e21_V_per_m2": -1.71, "asymmetry": 0.83}, "P1": {"Vzz_1e21_V_per_m2": 1.38, "asymmetry": 0.78}, "P2": {"Vzz_1e21_V_per_m2": -1.55, "asymmetry": 0.31}, "O1": {"Vzz_1e21_V_per_m2": 10.1, "asymmetry": 0.12, "isotope": "17O", "quadrupole_coupling_size_MHz": 6.27, "highest_NQR_line_MHz": 1.88}, "O2": {"Vzz_1e21_V_per_m2": -14.1, "asymmetry": 0.23, "isotope": "17O", "quadrupole_coupling_size_MHz": 8.75, "highest_NQR_line_MHz": 2.6}, "O3": {"Vzz_1e21_V_per_m2": -9.19, "asymmetry": 0.73, "isotope": "17O", "quadrupole_coupling_size_MHz": 5.69, "highest_NQR_line_MHz": 1.57}, "O4": {"Vzz_1e21_V_per_m2": 8.37, "asymmetry": 0.93, "isotope": "17O", "quadrupole_coupling_size_MHz": 5.18, "highest_NQR_line_MHz": 1.39}, "O5": {"Vzz_1e21_V_per_m2": -10.1, "asymmetry": 0.65, "isotope": "17O", "quadrupole_coupling_size_MHz": 6.27, "highest_NQR_line_MHz": 1.76}, "O6": {"Vzz_1e21_V_per_m2": 8.8, "asymmetry": 0.85, "isotope": "17O", "quadrupole_coupling_size_MHz": 5.45, "highest_NQR_line_MHz": 1.48}, "O7": {"Vzz_1e21_V_per_m2": 7.75, "asymmetry": 0.9, "isotope": "17O", "quadrupole_coupling_size_MHz": 4.8, "highest_NQR_line_MHz": 1.29}}}, "structure": {"cell": {"a": 13.94, "b": 6.208, "c": 7.129}, "sites": [["Mg", "4c", 0.2193, 0.25, 0.0857], ["Ni", "4a", 0, 0, 0], ["Fe", "4c", 0.1199, 0.25, 0.6438], ["P", "4c", 0.3082, 0.25, 0.6193], ["P", "4c", 0.426, 0.25, 0.1374], ["O", "4c", 0.0008, 0.25, 0.514], ["O", "4c", 0.0537, 0.25, 0.8741], ["O", "4c", 0.2337, 0.25, 0.458], ["O", "4c", 0.2463, 0.25, 0.8006], ["O", "4c", 0.4748, 0.25, 0.3304], ["O", "8d", 0.1337, 0.5381, 0.114], ["O", "8d", 0.1443, 0.5609, 0.6242]], "relaxed_in": "r²SCAN+U (U = 2.4 eV on Ni and 2.5 eV on Fe)", "starting_structure": "a calculated one from the Materials Project"}, "ground_state": {"method": "r²SCAN+U", "program": "our DFT code", "energy_above_hull_meV_per_atom": 89, "magnetic_order": "antiferromagnetic"}, "notes_on_the_results": {"notes": ["Where the asymmetry is near 1, Vzz's sign and axis say little.", "The remaining notes are on the crystal's structure and ground state.", "The electrons with a U may settle in several states, and this is the lowest that a search found in this cell."]}, "run_times": {"this_property": ["Our DFT code, r²SCAN+U single point with electric field gradients (112 atoms, 32 k-points, spin-polarised): 12 min on 16 vCPUs (Intel Xeon)."]}}